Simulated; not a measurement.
{"formula": "Ca2AgZn4Ge3", "space_group": "P-4m2", "property": "electric field gradients and quadrupole couplings", "method": {"name": "r²SCAN", "program": "dft", "known_error": "In our tests on 74 crystals, 83 quadrupole couplings of various elements lay typically 10% from the measured ones, and within 25% four times in five, though small ones can be far off."}, "notes": ["The gradients are for atoms at rest. Vzz is the tensor's principal value of largest size. A coupling is the size of eQVzz/h, for the isotope's tabulated quadrupole moment Q (Stone, IAEA, INDC(NDS)-0833, 2021). A site's number counts its element's sites in the structure's order."], "caution": "Some of these results are doubtful; see the notes after them.", "structure": {"cell": {"a": 4.182, "c": 10.87}, "sites": [["Ca", "2g", 0, 0.5, 0.2546], ["Ag", "1a", 0, 0, 0], ["Zn", "1c", 0.5, 0.5, 0.5], ["Zn", "1d", 0, 0, 0.5], ["Zn", "2g", 0, 0.5, 0.8607], ["Ge", "1b", 0.5, 0.5, 0], ["Ge", "2g", 0, 0.5, 0.6369]], "relaxed_in": "r²SCAN", "starting_structure": "a calculated one from the Alexandria database"}, "values": {"sites": {"Ca": {"Vzz_1e21_V_per_m2": -1.2, "asymmetry": 0.79, "isotope": "43Ca", "quadrupole_coupling_size_MHz": 1.18, "highest_NQR_line_MHz": 0.236}, "Ag": {"Vzz_1e21_V_per_m2": -3.97, "asymmetry": 0.0}, "Zn1": {"Vzz_1e21_V_per_m2": -1.98, "asymmetry": 0.0, "Vzz_axis": "along c", "isotope": "67Zn", "quadrupole_coupling_size_MHz": 5.84, "highest_NQR_line_MHz": 1.75}, "Zn2": {"Vzz_1e21_V_per_m2": -2.17, "asymmetry": 0.0, "Vzz_axis": "along c", "isotope": "67Zn", "quadrupole_coupling_size_MHz": 6.41, "highest_NQR_line_MHz": 1.92}, "Zn3": {"Vzz_1e21_V_per_m2": -2.22, "asymmetry": 0.59, "Vzz_axis": "along c (towards a neighbouring Ge)", "isotope": "67Zn", "quadrupole_coupling_size_MHz": 6.54, "highest_NQR_line_MHz": 1.85}, "Ge1": {"Vzz_1e21_V_per_m2": -6.93, "asymmetry": 0.0, "isotope": "73Ge", "quadrupole_coupling_size_MHz": 32.9, "highest_NQR_line_MHz": 5.48}, "Ge2": {"Vzz_1e21_V_per_m2": -0.33, "asymmetry": 0.42, "isotope": "73Ge", "quadrupole_coupling_size_MHz": 1.58, "highest_NQR_line_MHz": 0.26}}}, "ground_state": {"method": "r²SCAN", "program": "dft", "energy_above_hull_meV_per_atom": 24, "magnetic_order": "none"}, "notes_on_the_results": {"notes": ["At Ca, Ag, Ge1 and Ge2, a coarser mesh of k-points may change the gradient by up to a quarter, or by 0.04 × 10²¹ V/m² where it is small."]}, "run_times": {"this_property": ["r²SCAN single point with electric field gradients (10 atoms, 2,000 k-points): 26 s on 16 vCPUs (AMD EPYC).", "r²SCAN single point with electric field gradients (10 atoms, 968 k-points): 45 s on 4 vCPUs (AMD EPYC).", "Together these used 9.9 vCPU-minutes."]}}